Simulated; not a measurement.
{"formula": "Ag3BiSb2S6", "space_group": "P-1", "property": "Mössbauer parameters", "of": {"nucleus": "121Sb"}, "method": {"name": "r²SCAN", "program": "dft", "known_error": "In our tests its isomer shifts missed 16 measured ones by 0.5 mm/s on average, and its quadrupole couplings missed 83 measured ones of various elements, three of them Sb's, by 10% in the median."}, "notes": ["The parameters are for atoms at rest. Velocities are for the γ ray of 37.13 keV. The coupling is eQVzz, for the ground level's tabulated quadrupole moment Q of −543 mb (Stone, IAEA, INDC(NDS)-0833, 2021). A site's number counts its element's sites in the structure's order.", "The isomer shift is against InSb, from the density at the nucleus by a straight line that is fitted to the measured shifts of 16 sites. In our tests that line put InSb itself at +0.47 mm/s, and not at zero. How well it ranks similar crystals hasn't been tested.", "Spin–orbit coupling is left out, which can move the gradients at and beside Bi and Sb. In our tests it moved some heavy elements' by next to nothing, and Bi's in Bi₂Se₃ by over half.", "The remaining notes are on the crystal's structure and ground state.", "r²SCAN puts Cu's and Ag's filled d levels too high, so such a compound's gap is typically 0.6 to 1.1 eV too narrow, and can close.", "With spin–orbit coupling a gap in r²SCAN is usually too narrow, so it needn't be nearer the real one than the gap without."], "caution": "The crystal's structure or ground state is in some doubt; see the notes after the results.", "values": {"sites": {"Sb1": {"isomer_shift_mm_per_s": -4.66, "quadrupole_coupling_mm_per_s": 10.23, "Vzz_1e21_V_per_m2": -23.3, "asymmetry": 0.24, "Vzz_axis": "at 55° to its shortest bond (to S)"}, "Sb2": {"isomer_shift_mm_per_s": -4.67, "quadrupole_coupling_mm_per_s": 10.52, "Vzz_1e21_V_per_m2": -24.0, "asymmetry": 0.36, "Vzz_axis": "at 52° to its shortest bond (to S)"}}, "mean_isomer_shift_mm_per_s": -4.66}, "structure": {"cell": {"a": 7.84, "b": 8.352, "c": 8.956, "alpha": 100.04, "beta": 104.15, "gamma": 90.11}, "sites": [["Ag", "2i", 0.0068, 0.243, 0.4992], ["Ag", "2i", 0.0989, 0.9199, 0.1414], ["Ag", "2i", 0.2901, 0.582, 0.8476], ["Bi", "2i", 0.4953, 0.7475, 0.4949], ["Sb", "2i", 0.172, 0.4187, 0.1722], ["Sb", "2i", 0.3615, 0.0849, 0.8332], ["S", "2i", 0.0229, 0.8008, 0.7991], ["S", "2i", 0.1446, 0.2966, 0.7965], ["S", "2i", 0.2401, 0.5213, 0.462], ["S", "2i", 0.2703, 0.9798, 0.5409], ["S", "2i", 0.3727, 0.7548, 0.1693], ["S", "2i", 0.4434, 0.2666, 0.1851]], "relaxed_in": "r²SCAN", "starting_structure": "a calculated one from the Open Quantum Materials Database"}, "ground_state": {"method": "r²SCAN", "program": "dft", "energy_above_hull_meV_per_atom": 7, "magnetic_order": "none"}, "notes_on_the_results": {"notes": ["By Löwdin's projections, Sb1's valence shell holds 1.81 s and 2.47 p electrons, of which the p orbital along the axis of Vzz holds 0.98 electrons, and the two across it 0.74 each on average; Sb2's valence shell holds 1.81 s and 2.46 p electrons, of which the p orbital along the axis of Vzz holds 0.98 electrons, and the two across it 0.74 each on average. These counts move charge from anions to cations, so they compare only between sites with like neighbours, and to about 0.03 electron. In our tests such counts followed large changes of a gradient, but not always those of about 10%. In a few test crystals an s electron was worth about −19 mm/s of shift, and a p electron +1.", "The remaining notes are on the crystal's structure and ground state.", "The ground state's band edges weren't searched for again with spin–orbit coupling, so its gap with that may be too wide."]}, "run_times": {"this_property": ["r²SCAN single point with electric field gradients (24 atoms, 75 k-points): 24 s on 16 vCPUs (AMD EPYC).", "r²SCAN single point (24 atoms, 75 k-points): 31 s on 16 vCPUs (AMD EPYC).", "Together these used 15 vCPU-minutes."]}}